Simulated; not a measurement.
{"formula": "La2RuCuZn", "space_group": "P2_1/m", "property": "Bader charges", "method": {"name": "r²SCAN, with Bader's analysis of the density", "program": "our DFT code", "known_error": "In our tests on over 100 crystals, our DFT code's and VASP's mean charges of an element differed by 0.01 e in the median, and by about 0.3 e at most, in perchlorates, where our DFT code's match a calculation with all the electrons."}, "notes": ["Sites are numbered by element in the order of the structure's list, and are given only where an element's atoms differ by 0.05 e or more.", "A Bader charge is not an oxidation state: in a salt it's usually smaller, and in an alloy it also counts how the atoms share the space.", "Our own script averages the atoms' charges, and gives any maximum of the density on a bond between two like atoms of a non-metal or metalloid to those atoms.", "Electrons between the atoms, as in an electride, count as an atom's unless the density has a maximum there."], "values": {"mean_charges_e": {"La": 1.15, "Ru": -1.25, "Cu": -0.49, "Zn": -0.56}, "charges_of_unlike_sites_e": {"La1": 1.21, "La2": 1.09}, "mean_basin_volumes_Å3": {"La": 24.7, "Ru": 23.9, "Cu": 17.1, "Zn": 23.1}}, "structure": {"cell": {"a": 6.953, "b": 4.266, "c": 7.947, "beta": 105.58}, "sites": [["La", "2e", 0.1243, 0.25, 0.3348], ["La", "2e", 0.2839, 0.25, 0.9407], ["Ru", "2e", 0.8479, 0.25, 0.9006], ["Cu", "2e", 0.5403, 0.25, 0.6376], ["Zn", "2e", 0.6273, 0.25, 0.3511]], "relaxed_in": "r²SCAN", "starting_structure": "a calculated one from the Alexandria database"}, "ground_state": {"method": "r²SCAN", "program": "our DFT code", "energy_above_hull_meV_per_atom": 93, "magnetic_order": "none"}, "run_times": {"this_property": ["Our DFT code, r²SCAN single point with Bader charges (10 atoms, 420 k-points): 38 s on 16 vCPUs (Intel Xeon)."]}}